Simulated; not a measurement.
{"series": "Ru(CH3C(CH)CHC(CH2)CH3)(EtCp)* (EtCp is ethylcyclopentadienyl, C7H9), on the clean faces of conductors", "what_changes": "the face", "about": "These values are gathered from the members' own records, and the series may have further members that aren't given here. A pair of members is compared in the methods that have both. The methods disagree on it if two put it in opposite orders, each by more than any stated margin, and it's otherwise too close to tell if one is within that margin. Signs are counted likewise. A percentage is null where the mean size is within the margin. Agreement between methods doesn't show that they're right.", "quantities": [{"quantity": "the energy of Ru(solid) + 14 CH4(g) → Ru(CH3C(CH)CHC(CH2)CH3)(EtCp)* + 18.5 H2(g), in eV", "methods_and_checks": ["Plane-wave PAW DFT. rev-vdW-DF2 made the structures and vibrations, from starts that learned potentials proposed, and r²SCAN+rVV10, optB88-vdW and RPBE are single points on those structures. optB88-vdW is close kin to rev-vdW-DF2, so their agreement shows little, and RPBE has no dispersion, so it binds large fragments too weakly. A star marks what is adsorbed. Each fragment is alone in its cell on a clean face, where a film that grows is crowded and rough. Energies are electronic, with no zero-point energy unless they say so. Against 9 binding energies of H, O and small molecules on Ru, Rh and Ir, derived from measurements, the mean absolute error was 0.33 eV (29% of the mean size) in rev-vdW-DF2, 0.49 (43%) in r²SCAN+rVV10, 0.33 (29%) in optB88-vdW and 0.29 (25%) in RPBE. In rev-vdW-DF2, all of them were too strong. RPBE's error is mostly that of NH₃ and two alkanes, which it binds too weakly or not at all. In rev-vdW-DF2, 7 differences between them of over 0.2 eV (0.61 on average) were 25% off, and 100% had the right sign. So rev-vdW-DF2 missed our pass mark (0.2 eV and 25%, with differences under 50% off and 85% right in sign). Trends between faces are barely tested. No measured case had a halogen, a precursor or a large ligand, or was on Mo or a compound. In all 26 whole reactions that were checked against tabulated enthalpies (of metal halides, carbonyls and RuO₄), all four methods put the way from the gaseous precursor to the film too far uphill, by a mean 1.6 to 1.9 eV a molecule (47% to 57% of the mean size). Their spread doesn't show this error, and how it's shared among the steps is unknown."], "members": [{"member": "Ru(0001)", "note": "In DFT 1 of its 6 starts didn't stay whole, and the lowest of those became RuH(CH3C(CH)CHC(CH)CH3)(EtCp)*, so this minimum may be a high and short-lived one, whose energy is no guide to how strongly the face binds it.", "rev-vdW-DF2": 10.31, "r²SCAN+rVV10": 11.47, "optB88-vdW": 10.4, "RPBE": 15.25}, {"member": "Ru(10-15)", "note": "It has a ring that lies on the slab, and holds its Ru by only one carbon, so it's well on the way to splitting.", "rev-vdW-DF2": 9.14, "r²SCAN+rVV10": 10.28, "optB88-vdW": 9.21, "RPBE": 14.09}], "agreement": {"margin": 0.05, "all methods but RPBE": {"on_each_member's_sign": {"agree": 2, "disagree": 0}, "on_each_pair's_order": {"agree": 1, "disagree": 0}}, "all methods": {"on_each_member's_sign": {"agree": 2, "disagree": 0}, "on_each_pair's_order": {"agree": 1, "disagree": 0}}, "r²SCAN+rVV10 against rev-vdW-DF2": {"on_each_member's_sign": {"agree": 2, "disagree": 0}, "on_each_pair's_order": {"agree": 1, "disagree": 0}, "mean_difference": 1.15, "mean_absolute_difference_as_percent_of_the_mean_size": 11.8, "mean_absolute_difference_in_changes_between_members_as_percent_of_their_mean_size": 1.7}, "optB88-vdW against rev-vdW-DF2": {"on_each_member's_sign": {"agree": 2, "disagree": 0}, "on_each_pair's_order": {"agree": 1, "disagree": 0}, "mean_difference": 0.08, "mean_absolute_difference_as_percent_of_the_mean_size": 0.8, "mean_absolute_difference_in_changes_between_members_as_percent_of_their_mean_size": 1.7}, "RPBE against rev-vdW-DF2": {"on_each_member's_sign": {"agree": 2, "disagree": 0}, "on_each_pair's_order": {"agree": 1, "disagree": 0}, "mean_difference": 4.94, "mean_absolute_difference_as_percent_of_the_mean_size": 50.8, "mean_absolute_difference_in_changes_between_members_as_percent_of_their_mean_size": 0.9}}}]}